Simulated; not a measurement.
{"material": "amorphous Si₅₀N₃₈H₁₂ at 2.346 g/cm³", "family": "covalent amorphous films", "design": {"base": "Si", "second": "H", "second_percent": 12, "third": "N", "third_percent": 38, "fourth": null, "fourth_percent": 0, "packing": 87}, "nominal_atomic_percent": {"H": 12.0, "N": 38.0, "Si": 50.0}, "method": "One cell of this glass, which learned potentials quenched from the melt and DFT then relaxed. One cell's values scatter about the glass's. Springs hindered gas molecules from forming while it was hot, and where there is Si they also hinder any O from bonding to C or H. The density is an input. So fast a quench leaves far more dangling bonds than a real film has, and the composition may really crystallise or unmix. VASP then calculated the cells in r²SCAN+rVV10 at one k-point, without spin. A cell counts as relaxed if no force is over 0.15 eV/Å. A learned potential proposes how the ions follow a strain or a field, and directions in which it slides are pinned. That can leave one cell's modulus a fifth too high. The moduli are Voigt's averages, an upper bound. Neighbours are counted within 0.4 Å of the sum of their covalent radii but not across four-membered rings, and their means are over the atoms other than hydrogen. The mean bond length averages each kind of bond's median, and leaves out bonds to hydrogen. The formation energy is from the elements' crystals and molecules, whose runs had their own cutoff and k-meshes, with no correction. The electrons' responses are plain r²SCAN's. The spectrum is of independent electrons on a finer mesh, with the empty bands raised by HSE06's shift. The index is at 633 nm, from ε∞ in a finite field, with that spectrum's dispersion. A defect's absorption can pull a cell's index below √ε∞.", "check_against_measurements": {"summary": "Against measurements on deposited films, at their measured densities, this method's mean error, and its root-mean-square error in a change, were: Young's modulus 15% high and 31% (9 cases, and 4 with no value); index 31% high and 76% (10 cases, and 7 with no value); dielectric constant κ 4% low and 23% (13 cases, and 1 with no value). Over amorphous materials of all sorts, they were 1% high and 2% for 50 bond lengths, and 1% high and 13% for 53 coordination numbers. The index did no better than predicting no change. No formation energy or thermal conductivity was compared.", "properties": {"Young's modulus": {"bar": "missed, with an error in a change of 31%, against a bar of 22% and 143% for predicting no change", "least_change_taken_as_resolved": "37%"}, "dielectric constant κ": {"bar": "missed, with an error in a change of 23%, against a bar of 15% and 40% for predicting no change", "least_change_taken_as_resolved": "27%"}, "mean bond length": {"bar": "missed, with an error in a change of 2.7% among films, against a bar of 2% and 22% for predicting no change", "least_change_taken_as_resolved": "4%"}, "mean coordination number": {"bar": "missed, with an error in a change of 13% (15% among films), against a bar of 10% and 69% for predicting no change", "least_change_taken_as_resolved": "17%"}}, "failed": {"refractive index": "an error in a change of 76%, against a bar of 3.5% and 18% for predicting no change"}}, "atoms_in_the_cell": {"H": 13, "N": 41, "Si": 54}, "density_g_per_cm3": 2.346, "youngs_modulus_gpa": 127.438, "mean_coordination": 3.505, "mean_bond_length_angstrom": 1.912, "formation_energy_ev_per_atom": -0.582, "pressure_gpa": -2.739, "static_dielectric_constant": 9.542, "refractive_index": 2.576, "bulk_modulus_gpa": 82.491, "shear_modulus_gpa": 51.282, "electronic_dielectric_constant": 5.816, "hse06_gap_between_levels_at_gamma_ev": 1.436, "failures": [], "structure_from_the_learned_potential": {"cubic_cell_side_angstrom": 11.42, "positions_angstrom": {"H": [[9.608, 10.915, 4.382], [9.231, 2.659, 5.625], [4.158, 10.848, 8.729], [2.799, 7.193, 5.348], [7.1, 6.544, 8.695], [7.642, 6.073, 5.824], [11.184, 1.455, 3.305], [9.701, 7.25, 6.391], [5.746, 9.647, 11.351], [7.378, 1.52, 5.204], [8.429, 11.041, 6.349], [6.947, 3.943, 3.632], [9.689, 4.712, 6.72]], "N": [[4.906, 6.03, 6.516], [2.146, 10.699, 6.153], [8.531, 7.002, 0.204], [6.922, 4.764, 11.178], [9.108, 9.65, 8.469], [6.342, 10.619, 4.515], [7.002, 2.991, 8.873], [4.738, 2.254, 10.203], [2.861, 5.602, 8.235], [10.095, 8.703, 1.803], [9.333, 4.841, 9.806], [8.749, 2.443, 10.982], [1.176, 10.025, 0.599], [1.156, 1.429, 7.716], [10.506, 11.378, 10.316], [10.881, 10.886, 6.71], [11.067, 2.602, 9.662], [0.44, 4.678, 11.385], [1.041, 7.22, 1.052], [8.832, 4.482, 1.807], [10.854, 6.262, 3.174], [5.876, 7.833, 4.408], [7.951, 7.099, 8.761], [7.425, 8.609, 6.438], [2.041, 10.184, 3.331], [1.323, 10.203, 8.869], [6.777, 6.27, 2.266], [7.267, 9.062, 2.134], [4.039, 4.415, 0.338], [1.624, 0.821, 10.552], [11.225, 8.831, 4.417], [8.605, 7.657, 4.033], [6.358, 9.419, 8.857], [6.245, 0.437, 7.316], [2.321, 3.263, 9.531], [8.889, 1.024, 8.466], [8.29, 9.704, 11.071], [10.931, 8.853, 10.56], [2.664, 8.178, 5.156], [4.759, 9.549, 6.565], [6.611, 0.364, 10.037]], "Si": [[6.909, 1.433, 1.859], [7.172, 1.235, 8.599], [7.804, 5.652, 1.007], [3.036, 9.233, 6.455], [1.588, 4.441, 8.445], [6.167, 0.729, 5.533], [1.039, 11.156, 7.413], [10.014, 4.695, 3.227], [1.112, 6.557, 2.7], [10.896, 10.498, 4.991], [7.089, 7.705, 3.162], [5.639, 1.148, 11.226], [5.504, 6.271, 5.035], [6.063, 9.188, 5.484], [1.591, 11.374, 4.575], [5.337, 3.481, 9.072], [2.244, 2.337, 4.701], [9.653, 9.914, 10.07], [1.177, 6.234, 11.051], [7.977, 3.765, 10.147], [7.712, 8.676, 8.126], [0.756, 10.759, 10.456], [9.35, 11.06, 7.466], [2.06, 1.515, 0.684], [4.808, 1.892, 2.791], [8.532, 8.623, 0.956], [4.533, 11.275, 1.505], [6.748, 10.107, 10.386], [11.018, 4.309, 9.876], [8.401, 7.369, 5.718], [11.281, 7.445, 9.5], [2.268, 10.774, 1.724], [1.23, 1.952, 9.351], [5.332, 10.471, 7.93], [3.13, 6.668, 9.683], [9.794, 1.49, 9.911], [5.188, 5.204, 10.661], [0.101, 8.662, 0.771], [10.701, 2.584, 2.474], [5.976, 4.976, 3.194], [4.549, 2.412, 5.059], [9.101, 6.567, 9.928], [4.185, 4.809, 7.36], [1.908, 8.557, 8.493], [3.368, 3.022, 10.929], [2.131, 4.287, 3.018], [6.524, 10.612, 2.712], [4.208, 4.03, 2.039], [10.176, 7.882, 3.38], [8.777, 2.739, 1.312], [10.181, 3.805, 5.64], [0.891, 3.504, 1.183], [1.506, 8.572, 3.95], [0.989, 2.88, 6.626]]}}, "structure_relaxed_by_dft": {"cubic_cell_side_angstrom": 11.42, "positions_angstrom": {"H": [[9.578, 10.933, 4.383], [9.265, 2.556, 5.479], [4.152, 10.884, 8.733], [2.857, 7.214, 5.274], [7.069, 6.588, 8.775], [7.462, 6.103, 5.7], [11.234, 1.487, 3.355], [9.611, 7.068, 6.407], [5.728, 9.665, 11.359], [7.416, 1.522, 5.198], [8.404, 11.039, 6.347], [7.0, 3.934, 3.631], [9.453, 4.522, 6.822]], "N": [[5.009, 6.054, 6.587], [2.13, 10.709, 6.134], [8.54, 7.003, 0.207], [6.938, 4.785, 11.17], [9.12, 9.637, 8.456], [6.343, 10.643, 4.509], [7.03, 2.985, 8.878], [4.76, 2.249, 10.19], [2.91, 5.581, 8.263], [10.095, 8.7, 1.799], [9.341, 4.838, 9.83], [8.765, 2.441, 11.001], [1.174, 10.025, 0.588], [1.122, 1.443, 7.698], [10.498, 11.367, 10.321], [10.869, 10.895, 6.693], [11.074, 2.597, 9.672], [0.437, 4.668, 11.406], [1.04, 7.21, 1.063], [8.856, 4.497, 1.814], [10.827, 6.266, 3.19], [5.874, 7.83, 4.411], [7.948, 7.109, 8.78], [7.425, 8.614, 6.426], [2.004, 10.205, 3.311], [1.31, 10.2, 8.855], [6.778, 6.257, 2.273], [7.266, 9.063, 2.121], [4.067, 4.411, 0.323], [1.627, 0.814, 10.525], [11.212, 8.857, 4.413], [8.591, 7.665, 4.024], [6.357, 9.428, 8.839], [6.254, 0.447, 7.309], [2.324, 3.261, 9.529], [8.902, 1.016, 8.469], [8.285, 9.688, 11.052], [10.925, 8.818, 10.553], [2.651, 8.198, 5.142], [4.757, 9.571, 6.552], [6.615, 0.361, 10.029]], "Si": [[6.924, 1.459, 1.836], [7.189, 1.226, 8.599], [7.82, 5.658, 1.022], [3.037, 9.254, 6.438], [1.603, 4.443, 8.446], [6.183, 0.76, 5.528], [1.021, 11.165, 7.395], [9.981, 4.691, 3.275], [1.08, 6.538, 2.706], [10.882, 10.529, 4.966], [7.07, 7.711, 3.145], [5.653, 1.144, 11.236], [5.689, 6.251, 5.122], [6.058, 9.209, 5.464], [1.579, 11.39, 4.561], [5.371, 3.447, 9.057], [2.259, 2.356, 4.705], [9.657, 9.898, 10.062], [1.177, 6.219, 11.065], [7.994, 3.756, 10.158], [7.71, 8.679, 8.123], [0.754, 10.768, 10.452], [9.346, 11.057, 7.457], [2.063, 1.553, 0.649], [4.813, 1.9, 2.761], [8.538, 8.628, 0.95], [4.53, 11.27, 1.516], [6.737, 10.101, 10.38], [11.018, 4.297, 9.903], [8.365, 7.376, 5.69], [11.299, 7.411, 9.485], [2.27, 10.802, 1.701], [1.232, 1.948, 9.338], [5.327, 10.492, 7.928], [3.159, 6.656, 9.711], [9.798, 1.485, 9.922], [5.236, 5.169, 10.667], [0.106, 8.665, 0.77], [10.686, 2.603, 2.549], [5.998, 4.955, 3.232], [4.588, 2.461, 5.028], [9.106, 6.565, 9.942], [4.274, 4.846, 7.423], [1.919, 8.575, 8.499], [3.391, 3.004, 10.909], [2.141, 4.299, 2.988], [6.536, 10.632, 2.691], [4.229, 4.034, 2.037], [10.167, 7.896, 3.383], [8.786, 2.747, 1.349], [10.075, 3.795, 5.667], [0.864, 3.468, 1.202], [1.489, 8.587, 3.935], [0.929, 2.896, 6.606]]}}, "run_times": ["melt and quenches on learned NEPs in LAMMPS, and an anneal on PET-MAD-S 1.6, 6 runs (108 atoms): 5,498 to 7,495 s each on 4 vCPUs (AMD EPYC).", "r²SCAN+rVV10 relaxation in VASP, 6 runs (108 atoms): 571 to 937 s each on 16 vCPUs (AMD EPYC).", "r²SCAN response to a field in VASP, 4 runs (108 atoms): 773 to 3,025 s each on 16 vCPUs (AMD EPYC, Intel Xeon).", "r²SCAN response to a field in VASP (again, by damped steps, as the Born charges had missed their sum rule), 4 runs (108 atoms): 2,903 to 6,522 s each on 16 vCPUs (AMD EPYC).", "r²SCAN+rVV10 force constants in VASP, 4 runs (108 atoms): 660 to 819 s each on 16 vCPUs (AMD EPYC).", "r²SCAN+rVV10 elastic constants in VASP, 6 runs (108 atoms): 710 to 1,571 s each on 16 vCPUs (AMD EPYC, Intel Xeon).", "HSE06 levels in VASP, 4 runs (108 atoms): 100 to 161 s each on 16 vCPUs (AMD EPYC, Intel Xeon).", "r²SCAN optical spectrum in VASP, 4 runs (108 atoms): 405 to 542 s each on 16 vCPUs (AMD EPYC, Intel Xeon)."]}